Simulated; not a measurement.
{"formula": "Ba12Rh2Ag5", "space_group": "C2/m", "property": "plasma frequency and Fermi velocity", "method": {"name": "r²SCAN", "program": "The DFT code and BoltzTraP2 26.3.1", "known_error": "In our tests on 28 metals, its plasma frequencies missed the measured ones by 13% in the median and were mostly too high, most of all in the magnets Fe and FeSn, at 1.7 and 2.6 times the measured."}, "notes": ["BoltzTraP2 interpolated the bands from 1507 irreducible k-points. The sums over the Fermi surface are at 300 K, without spin–orbit coupling. The plasma frequency is Drude's, unscreened. All electrons are taken to have one mean free path λ, which isn't calculated. Correlations that make electrons heavier are left out."], "structure": {"cell": {"a": 18.757, "b": 8.847, "c": 10.587, "beta": 106.31}, "sites": [["Ba", "4i", 0.0055, 0, 0.8108], ["Ba", "4i", 0.4993, 0, 0.2068], ["Ba", "8j", 0.1496, 0.2475, 0.5687], ["Ba", "8j", 0.1659, 0.2608, 0.0901], ["Rh", "4g", 0, 0.256, 0], ["Ag", "2c", 0, 0, 0.5], ["Ag", "4i", 0.3018, 0, 0.6409], ["Ag", "4i", 0.3095, 0, 0.1636]], "relaxed_in": "r²SCAN", "starting_structure": "a calculated one from the Alexandria database"}, "values": {"plasma_frequency_eV": 1.54, "rms_fermi_velocity_1e5_m_per_s": 2.52, "resistivity_times_mean_free_path_1e-16_ohm_m2": 56.3, "lowest_plasma_frequency_eV": 1.47, "highest_plasma_frequency_eV": 1.63, "resistivity_times_mean_free_path_along_best_axis_1e-16_ohm_m2": 49.6, "resistivity_times_mean_free_path_along_worst_axis_1e-16_ohm_m2": 62.3}, "ground_state": {"method": "r²SCAN", "program": "dft", "energy_above_hull_meV_per_atom": 44, "magnetic_order": "none"}, "notes_on_the_results": {"notes": ["The plasma frequency is 1.63 eV along b, 1.53 along [10−1] and 1.47 at 25° from the normal to the ab plane, with a root mean square of 1.54. On their own k-mesh, these sums have 0.64 states per eV and atom at the Fermi level.", "The resistivity times λ is 49.6 × 10⁻¹⁶ Ω m² along b, 58.7 at 19° from a and 62.3 at 19° from the normal to the ab plane, with a harmonic mean of 56.3."]}, "run_times": {"this_property": ["r²SCAN single point with band energies, 10 runs (19 atoms, 72 k-points): from 45 s (bands at 32 k-points) to 4.2 min (bands at 753 k-points) on 16 vCPUs, summing to 23 min.", "BoltzTraP2, band interpolation and Boltzmann transport, 5 runs (19 atoms): from 3 s (11 bands, 32 irreducible k-points) to 10 s (11 bands, 1,507 irreducible k-points) on 4 vCPUs (AMD EPYC), summing to 23 s.", "Together these used 6.1 vCPU-hours."]}}